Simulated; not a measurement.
{"material": "amorphous SiO₂/largely crystalline HfO₂ with an oxide layer of 75% Ti and 25% Eu", "family": "dipole layers between amorphous silica and largely crystalline hafnia", "design": {"dopant": "Eu", "codopant": "Ti", "share": 75}, "added_cations_1e14_per_cm2": {"Eu": 1.81, "Ti": 5.44}, "method": "Learned potentials made this structure. NEP89 quenched the two films, and PET-MAD relaxed them, and then, with every mass set to 25 u, melted the middle of the stack at 5000 K, held it at 3200 K for 4.5 ps, cooled it to 1400 K in 9 ps and then to 100 K, and relaxed it. r²SCAN in VASP at 420 eV (PAW, Γ point, dipole correction) then relaxed it for up to 12 steps, towards 0.12 eV/Å. Atoms tagged 0 stayed where the potentials put them, and those tagged 2 moved as one body. A threshold shift is the vacuum step of a blank, which is the same stack with a layer of HfO₂, less this stack's. The learned potential is poor for open 4f shells, so it melted Y in place of Eu, and only the DFT relaxation tells the two apart. There Eu is trivalent, with its 4f electrons held in the core, so their levels are left out of the gap. Our DFT code has no PAW file of Eu, Gd or Yb with 4f in the core, so VASP calculated these cells. The undoped ones are our DFT code's.", "check_against_measurements": "This method missed its check: for six elements, differences between mean shifts were 0.32 V off, where 0.25 was allowed and predicting no change gives 0.44. That supports a large change's direction, and not its size. The other quantities are unchecked. No measured shift was compared for Eu. Measured with Ti alone, in other stacks: about +0.25 V for 1 nm of its oxide (Maeng et al., Applied Physics Letters 96, 082905, 2010).", "limits": "There is no silicon channel, gate metal or fixed charge, and the layer was put at the interface by hand. The potentials have no explicit long-range electrostatics. PET-MAD's energies favour large dipoles more than r²SCAN's do, so it probably exaggerates differences between layers. The slab's free faces can set its gap. The melt's height is fixed by an assumed volume for each oxide, which the added thickness mostly repeats.", "note": "This is one small glass. Its step scatters from glass to glass by 0.6 to 1.2 V, depending on the layer, so only the mean of many is a prediction. A state's shares are of its weight inside VASP's PAW spheres, and another division would give other shares.", "zero_of_the_shifts": "The blank only adds HfO₂ to HfO₂, which should shift nothing, yet its vacuum step lies 0.26 ± 0.05 V from that of the stack with no layer, for an unknown cause. So the zero of these shifts is unsure by about that much, and those from the blank were mostly more negative than the measured ones. This layer's mean shift is negative from the blank and positive from the stack with no layer, so the calculation doesn't show which way it moves a threshold.", "threshold_shift_of_all_cells_V": {"mean": -0.197, "standard_error": 0.057, "cells": 125, "mean_from_the_stack_with_no_layer": 0.061}, "r2SCAN": {"vacuum_step_hafnia_less_silica_eV": -1.685, "slab_gap_eV": 3.365, "highest_filled_state_shares": {"O": 0.94, "Si": 0.0, "Hf": 0.01, "Eu": 0.01, "Ti": 0.05}, "lowest_empty_state_shares": {"O": 0.1, "Si": 0.0, "Hf": 0.03, "Eu": 0.01, "Ti": 0.85}, "threshold_shift_V": -0.259, "largest_force_left_eV_per_angstrom": 0.149, "dopants": {"Eu": {"effective_coordination_number": 5.49, "oxygen_bond_angstrom": 2.305, "share_of_its_oxygens_on_Si": 0.18, "share_of_its_oxygens_on_Hf": 0.82}, "Ti": {"effective_coordination_number": 4.67, "oxygen_bond_angstrom": 1.901, "share_of_its_oxygens_on_Si": 0.27, "share_of_its_oxygens_on_Hf": 0.5}}, "Si_O_Si_bridges": 44, "oxygens_on_one_Si": 8, "O_O_bonds": 0}, "structure_from_the_learned_potentials": {"cell_angstrom": [10.5, 10.5, 29.0], "elements": "O O O O O Si Si O Si Si Si Si O O O O O O Si O O O Si O Si Si O Si Si O O O O O O Si O O O O Si O O O O Si Si Si O O O Si Si Si O O O O O O O Si O O O Si O O Si Si O O Hf Hf O Hf Hf O Hf O O O O O Hf O O O O Hf O O Hf Hf Hf Hf Hf O Hf O O Hf Hf O O O O O O O O Hf O O Hf O Hf O O O O O Hf O O Hf O O O O O Hf O O O O Hf O Hf O O O Hf O O Eu O O O Ti Ti O O O O Eu O O O Ti Ti O O Ti O Ti O", "tags": "11100010101011010011110001001100010111001110101101010011110111000111000021212112221112111112212111112221211122222222222121111112212221112112122211111111111111111111111", "positions_angstrom": [[7.032, 0.599, 9.715], [1.15, 8.031, 9.5], [5.771, 8.094, 17.12], [3.056, 2.138, 5.322], [9.836, 2.84, 7.615], [6.588, 8.017, 8.572], [7.946, 6.568, 10.77], [6.633, 6.939, 7.368], [2.74, 8.219, 9.309], [5.746, 5.693, 6.88], [6.495, 7.162, 13.225], [9.728, 3.36, 6.06], [9.173, 9.949, 10.555], [3.449, 1.268, 13.984], [7.892, 8.933, 8.417], [2.442, 2.023, 11.652], [4.562, 0.267, 6.489], [6.863, 2.815, 7.555], [9.73, 10.044, 12.065], [10.276, 3.251, 11.543], [4.484, 5.764, 15.937], [6.651, 7.119, 9.925], [1.737, 2.535, 6.156], [1.404, 1.349, 7.232], [3.181, 6.99, 6.735], [0.315, 6.673, 9.825], [0.522, 5.616, 8.564], [4.098, 9.515, 7.356], [8.691, 3.653, 11.809], [3.374, 10.026, 12.157], [2.936, 9.624, 8.508], [5.341, 8.984, 8.245], [10.031, 4.957, 6.186], [0.268, 0.783, 12.191], [1.696, 6.51, 6.334], [0.82, 1.988, 11.274], [3.633, 8.017, 10.632], [1.744, 8.394, 16.069], [3.284, 7.019, 8.37], [5.412, 4.876, 8.241], [3.633, 1.114, 12.376], [0.654, 1.685, 9.693], [8.19, 4.961, 10.939], [1.871, 3.975, 6.924], [5.122, 8.06, 12.907], [6.883, 3.196, 5.96], [0.927, 7.362, 12.658], [3.69, 1.068, 15.576], [3.531, 8.483, 6.233], [2.524, 7.673, 12.979], [0.426, 2.668, 5.2], [3.714, 8.456, 12.173], [5.512, 3.273, 8.355], [0.095, 1.511, 8.187], [9.255, 7.042, 9.946], [7.735, 7.37, 12.18], [0.806, 6.324, 11.374], [0.317, 6.881, 14.07], [6.562, 4.777, 5.831], [5.188, 1.301, 11.81], [7.664, 2.419, 11.423], [8.378, 10.268, 9.193], [9.449, 0.382, 8.09], [4.343, 6.039, 6.155], [8.344, 2.953, 5.352], [6.375, 1.718, 10.736], [5.565, 2.813, 9.867], [4.769, 3.61, 13.833], [0.892, 5.282, 7.026], [4.426, 1.811, 6.113], [4.299, 2.592, 7.536], [5.72, 2.302, 5.265], [7.414, 1.62, 23.37], [0.368, 2.734, 19.665], [2.162, 0.477, 23.789], [0.396, 7.908, 19.701], [3.914, 1.627, 23.37], [5.724, 9.214, 19.993], [9.17, 0.106, 18.589], [2.158, 5.73, 23.797], [0.411, 2.88, 21.791], [9.162, 8.17, 23.739], [5.545, 6.655, 19.619], [0.251, 1.367, 18.096], [4.01, 2.78, 19.67], [5.666, 0.477, 23.793], [5.682, 3.837, 20.262], [3.972, 4.249, 18.235], [0.781, 3.974, 18.08], [7.218, 2.6, 19.605], [8.377, 3.924, 13.355], [0.409, 5.406, 21.983], [3.909, 6.88, 23.367], [1.972, 10.5, 18.232], [9.162, 9.538, 22.261], [5.54, 5.638, 17.743], [7.301, 7.762, 19.656], [2.24, 0.96, 16.374], [9.296, 5.435, 18.123], [9.214, 9.329, 20.191], [9.159, 5.728, 23.8], [0.411, 1.623, 23.37], [5.663, 9.542, 22.264], [9.188, 3.926, 16.636], [5.661, 5.733, 23.797], [2.353, 1.558, 19.444], [9.257, 6.887, 16.478], [2.156, 4.016, 20.194], [7.414, 0.155, 21.972], [5.661, 2.919, 23.744], [9.162, 2.915, 23.753], [2.161, 9.544, 22.261], [2.158, 8.172, 23.733], [0.41, 8.132, 21.78], [7.412, 6.878, 23.369], [0.41, 0.159, 21.975], [9.161, 4.288, 22.278], [7.421, 2.878, 21.791], [5.658, 8.173, 23.739], [3.588, 6.842, 17.984], [3.912, 8.132, 21.781], [0.575, 6.487, 18.154], [2.236, 5.404, 18.662], [2.191, 6.791, 20.103], [2.217, 3.915, 15.375], [5.826, 10.167, 17.676], [7.445, 6.432, 17.924], [7.416, 8.127, 21.783], [3.91, 5.405, 21.984], [2.105, 9.321, 20.072], [3.915, 0.158, 21.977], [5.661, 4.293, 22.275], [2.163, 2.918, 23.745], [5.443, 1.438, 19.158], [9.228, 4.073, 19.847], [3.812, 9.564, 18.175], [0.41, 6.88, 23.367], [6.972, 3.862, 18.072], [3.917, 8.062, 19.649], [9.16, 0.472, 23.791], [9.064, 1.546, 19.975], [7.413, 5.404, 21.983], [2.158, 4.291, 22.274], [3.913, 2.88, 21.788], [7.716, 9.158, 18.161], [0.614, 2.702, 16.225], [6.624, 4.37, 15.752], [4.543, 10.232, 15.901], [6.966, 7.565, 14.726], [7.693, 8.1, 16.289], [8.181, 0.445, 14.833], [9.136, 6.801, 19.77], [9.343, 1.454, 15.75], [7.574, 1.348, 17.833], [9.283, 9.156, 15.493], [3.845, 7.963, 15.987], [4.436, 2.347, 16.241], [0.126, 8.728, 12.323], [7.042, 10.002, 15.949], [3.975, 3.994, 15.401], [7.701, 2.885, 16.472], [8.542, 10.341, 13.125], [6.175, 5.605, 13.184], [0.081, 7.868, 15.612], [7.088, 2.038, 14.846], [6.578, 3.986, 13.997], [0.288, 9.32, 18.188]]}, "structure_after_r2SCAN": {"cell_angstrom": [10.5, 10.5, 29.0], "elements": "O O O O O Si Si O Si Si Si Si O O O O O O Si O O O Si O Si Si O Si Si O O O O O O Si O O O O Si O O O O Si Si Si O O O Si Si Si O O O O O O O Si O O O Si O O Si Si O O Hf Hf O Hf Hf O Hf O O O O O Hf O O O O Hf O O Hf Hf Hf Hf Hf O Hf O O Hf Hf O O O O O O O O Hf O O Hf O Hf O O O O O Hf O O Hf O O O O O Hf O O O O Hf O Hf O O O Hf O O Eu O O O Ti Ti O O O O Eu O O O Ti Ti O O Ti O Ti O", "tags": "11100010101011010011110001001100010111001110101101010011110111000111000021212112221112111112212111112221211122222222222121111112212221112112122211111111111111111111111", "positions_angstrom": [[7.087, 0.581, 9.734], [1.147, 8.021, 9.516], [5.579, 7.882, 16.896], [3.056, 2.138, 5.322], [9.836, 2.84, 7.615], [6.588, 8.017, 8.572], [7.954, 6.514, 10.72], [6.633, 6.939, 7.368], [2.729, 8.211, 9.3], [5.746, 5.693, 6.88], [6.439, 7.016, 13.088], [9.728, 3.36, 6.06], [9.264, 9.882, 10.501], [3.378, 1.18, 13.85], [7.892, 8.933, 8.417], [2.435, 1.986, 11.567], [4.562, 0.267, 6.489], [6.863, 2.815, 7.555], [9.751, 9.988, 12.028], [10.273, 3.224, 11.57], [4.321, 5.634, 15.623], [6.653, 7.101, 9.911], [1.737, 2.535, 6.156], [1.404, 1.349, 7.232], [3.181, 6.99, 6.735], [0.331, 6.655, 9.85], [0.522, 5.616, 8.564], [4.098, 9.515, 7.356], [8.688, 3.644, 11.792], [3.37, 9.984, 12.018], [2.936, 9.624, 8.508], [5.341, 8.984, 8.245], [10.031, 4.957, 6.186], [0.253, 0.759, 12.19], [1.696, 6.51, 6.334], [0.808, 1.964, 11.264], [3.613, 7.923, 10.61], [1.73, 8.63, 16.141], [3.284, 7.019, 8.37], [5.412, 4.876, 8.241], [3.628, 1.073, 12.264], [0.616, 1.677, 9.694], [8.208, 4.906, 10.852], [1.871, 3.975, 6.924], [5.131, 8.024, 12.835], [6.883, 3.196, 5.96], [0.944, 7.347, 12.744], [3.608, 0.969, 15.427], [3.531, 8.483, 6.233], [2.567, 7.686, 13.027], [0.426, 2.668, 5.2], [3.722, 8.426, 12.117], [5.512, 3.273, 8.355], [0.095, 1.511, 8.187], [9.27, 7.018, 9.938], [7.747, 7.274, 12.149], [0.803, 6.334, 11.431], [0.446, 6.925, 14.222], [6.562, 4.777, 5.831], [5.189, 1.222, 11.737], [7.638, 2.411, 11.465], [8.412, 10.245, 9.188], [9.449, 0.382, 8.09], [4.343, 6.039, 6.155], [8.344, 2.953, 5.352], [6.391, 1.69, 10.721], [5.597, 2.798, 9.86], [4.687, 3.452, 13.566], [0.892, 5.282, 7.026], [4.426, 1.811, 6.113], [4.299, 2.592, 7.536], [5.72, 2.302, 5.265], [7.278, 1.364, 23.06], [0.308, 2.441, 19.357], [2.025, 0.221, 23.479], [0.225, 7.634, 19.424], [3.777, 1.371, 23.059], [5.575, 8.991, 19.739], [9.005, -0.106, 18.323], [2.022, 5.474, 23.487], [0.274, 2.624, 21.481], [9.025, 7.914, 23.428], [5.365, 6.462, 19.332], [0.125, 1.033, 17.819], [3.856, 2.555, 19.354], [5.529, 0.22, 23.482], [5.551, 3.582, 19.963], [3.871, 4.103, 17.959], [0.712, 3.678, 17.799], [7.107, 2.401, 19.333], [8.351, 3.972, 13.323], [0.272, 5.149, 21.672], [3.772, 6.624, 23.057], [1.776, 10.144, 17.818], [9.025, 9.282, 21.95], [5.333, 5.556, 17.437], [7.126, 7.544, 19.4], [2.147, 0.867, 16.16], [9.05, 5.202, 17.888], [9.078, 9.098, 19.908], [9.022, 5.472, 23.49], [0.274, 1.367, 23.06], [5.526, 9.285, 21.954], [9.082, 3.814, 16.325], [5.524, 5.476, 23.486], [2.245, 1.324, 19.07], [9.122, 6.789, 16.349], [2.044, 3.775, 19.898], [7.277, -0.101, 21.662], [5.524, 2.662, 23.434], [9.026, 2.659, 23.442], [2.024, 9.288, 21.951], [2.021, 7.915, 23.423], [0.274, 7.875, 21.47], [7.275, 6.621, 23.059], [0.274, -0.098, 21.664], [9.024, 4.031, 21.967], [7.284, 2.622, 21.481], [5.521, 7.917, 23.429], [3.4, 6.662, 17.675], [3.775, 7.876, 21.471], [0.412, 6.211, 17.886], [2.092, 5.172, 18.376], [2.047, 6.547, 19.813], [2.123, 3.784, 15.052], [5.653, 9.996, 17.52], [7.262, 6.283, 17.636], [7.279, 7.871, 21.472], [3.774, 5.148, 21.674], [1.88, 9.062, 19.718], [3.778, -0.098, 21.666], [5.525, 4.036, 21.964], [2.026, 2.662, 23.434], [5.31, 1.224, 18.866], [9.16, 3.847, 19.583], [3.698, 9.408, 17.998], [0.273, 6.623, 23.056], [7.031, 3.743, 17.862], [3.738, 7.846, 19.352], [9.023, 0.216, 23.48], [8.952, 1.327, 19.693], [7.276, 5.148, 21.673], [2.022, 4.035, 21.963], [3.776, 2.624, 21.477], [7.516, 8.974, 17.952], [0.513, 2.533, 15.901], [6.42, 4.221, 15.558], [4.439, 10.128, 15.751], [6.87, 7.292, 14.612], [7.536, 7.913, 16.16], [7.966, 0.302, 14.659], [8.945, 6.572, 19.49], [9.107, 1.338, 15.597], [7.429, 1.161, 17.592], [9.196, 9.093, 15.411], [3.718, 7.856, 15.604], [4.363, 2.247, 16.066], [0.152, 8.7, 12.369], [6.867, 9.786, 15.728], [3.883, 3.855, 15.149], [7.611, 2.735, 16.238], [8.476, 10.229, 12.988], [6.045, 5.486, 12.911], [-0.006, 7.914, 15.779], [6.932, 1.914, 14.588], [6.477, 3.878, 13.786], [0.004, 8.965, 17.856]]}, "run_times": ["melt and quench of 2 cells with the learned potential PET-MAD, 64 runs (167 atoms): 2,162 to 5,588 s each on 4 vCPUs (AMD EPYC, Intel Xeon).", "r²SCAN relaxation in VASP, 128 runs (167 atoms): 905 to 18,581 s each on 16 vCPUs (AMD EPYC, Intel Xeon).", "HSE06 single point in VASP, 4 runs (167 atoms): 1,545 to 2,309 s each on 16 vCPUs (AMD EPYC)."]}